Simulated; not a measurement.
{"material": "amorphous SiO₂/largely crystalline HfO₂ with an oxide layer of 50% Dy and 50% Gd, at 3.6×10¹⁴ cations/cm²", "family": "thinner and thicker dipole layers between amorphous silica and largely crystalline hafnia", "design": {"dopant": "Dy", "codopant": "Gd", "share": 50, "cations": 4}, "added_cations_1e14_per_cm2": {"Dy": 1.81, "Gd": 1.81}, "method": "Learned potentials made this structure. NEP89 quenched the two films, and PET-MAD relaxed them, and then, with every mass set to 25 u, melted the middle of the stack at 5000 K, held it at 3200 K for 4.5 ps, cooled it to 1400 K in 9 ps and then to 100 K, and relaxed it. r²SCAN in VASP at 420 eV (PAW, Γ point, dipole correction) then relaxed it for up to 12 steps, towards 0.12 eV/Å. Atoms tagged 0 stayed where the potentials put them, and those tagged 2 moved as one body. A threshold shift is the vacuum step of a blank, which is the same stack with a layer of HfO₂, less this stack's. The learned potential is poor for open 4f shells, so it melted Y in place of Dy, and only the DFT relaxation tells the two apart. There Dy is trivalent, with its 4f electrons held in the core, so their levels are left out of the gap. The learned potential is poor for open 4f shells, so it melted Y in place of Gd, and only the DFT relaxation tells the two apart. There Gd is trivalent, with its 4f electrons held in the core, so their levels are left out of the gap. Our DFT code has no PAW file of Eu, Gd or Yb with 4f in the core, so VASP calculated these cells. The undoped ones are our DFT code's. The blank's layer has as many cations as this one. What HSE06 adds to the blank is taken from a blank with eight. No cell was tested for whether bonds still join the silica to the hafnia.", "check_against_measurements": "At this dose the method failed its check. With La, Al and Y, mean shifts from the blank were 0.165 V off, where predicting no shift gives 0.166, though the three came out in the measured order. From the stack with no layer, which wasn't the check's zero, they were 0.05 V off. The measured values were interpolated or scaled from other doses, and the other elements and quantities are unchecked at this one. Measured with Dy alone, in other stacks: about −0.25 V from a 1 nm cap, of which an unknown share reached the interface (Van Elshocht et al., Journal of Vacuum Science and Technology B 27, 209, 2009). Measured with Gd alone, in other stacks: about −0.35 V from a cap of unknown dose, though +0.11 V without the gate's silicon overlayer (Caraveo-Frescas et al., Applied Physics Letters, 2012).", "limits": "There is no silicon channel, gate metal or fixed charge, and the layer was put at the interface by hand. The potentials have no explicit long-range electrostatics. PET-MAD's energies favour large dipoles more than r²SCAN's do, so it probably exaggerates differences between layers. The slab's free faces can set its gap. The melt's height is fixed by an assumed volume for each oxide, which the added thickness mostly repeats.", "note": "This is one small glass. Its step scatters from glass to glass by 0.6 to 1.2 V, depending on the layer, so only the mean of many is a prediction. A state's shares are of its weight inside VASP's PAW spheres, and another division would give other shares.", "caution": "Some of these results are doubtful; see the notes after them.", "zero_of_the_shifts": "The blank only adds HfO₂ to HfO₂, which should shift nothing, yet its vacuum step lies 0.21 ± 0.05 V from that of the stack with no layer, for an unknown cause. So the zero of these shifts is unsure by about that much, and those from the blank were mostly more negative than the measured ones.", "threshold_shift_of_all_cells_V": {"mean": -0.305, "standard_error": 0.072, "cells": 127, "mean_from_the_stack_with_no_layer": -0.09}, "r2SCAN": {"vacuum_step_hafnia_less_silica_eV": -1.137, "slab_gap_eV": 4.215, "highest_filled_state_shares": {"Si": 0.0, "O": 0.91, "Hf": 0.07, "Dy": 0.0, "Gd": 0.03}, "lowest_empty_state_shares": {"Si": 0.01, "O": 0.17, "Hf": 0.68, "Dy": 0.08, "Gd": 0.06}, "threshold_shift_V": -0.264, "largest_force_left_eV_per_angstrom": 0.053, "dopants": {"Dy": {"effective_coordination_number": 5.04, "oxygen_bond_angstrom": 2.244, "share_of_its_oxygens_on_Si": 0.36, "share_of_its_oxygens_on_Hf": 0.64}, "Gd": {"effective_coordination_number": 5.32, "oxygen_bond_angstrom": 2.277, "share_of_its_oxygens_on_Si": 0.38, "share_of_its_oxygens_on_Hf": 0.62}}, "Si_O_Si_bridges": 44, "oxygens_on_one_Si": 8, "O_O_bonds": 0}, "structure_from_the_learned_potentials": {"cell_angstrom": [10.5, 10.5, 28.0], "elements": "Si O O Si Si Si Si O O Si Si O Si O O O O O O Si O O Si O O O O Si O Si O Si O O O O O O Si O O O Si O Si O Si Si O Si O Si Si O O Si O O O O O O O Si O Si O O O O O O O O O Hf Hf Hf O O O Hf O Hf O Hf O Hf Hf Hf O O O Hf O O Hf Hf O O Hf Hf O O O Hf O O Hf O O Hf O O O O O Hf Hf O O Hf O O Hf O O Hf Hf O O O O O O O O O O O Hf O O O O O O Dy O Gd O Gd O Dy", "tags": "0001100000110101011101100110010111110111010011111000110111100100101010101212122222122221221121121121212111221112112121221122122221112112112111221111111111", "positions_angstrom": [[0.76, 0.581, 5.967], [4.452, 4.374, 8.133], [8.65, 3.185, 6.856], [3.856, 3.646, 12.1], [9.164, 4.756, 10.576], [4.683, 7.5, 6.666], [5.706, 1.906, 6.059], [0.191, 9.733, 6.673], [2.17, 0.05, 5.314], [8.631, 1.666, 6.267], [5.954, 7.146, 10.573], [4.341, 7.222, 10.393], [9.533, 9.768, 7.816], [9.128, 2.852, 14.341], [4.379, 6.017, 6.053], [9.996, 5.339, 14.403], [1.183, 1.844, 6.892], [1.694, 0.247, 10.983], [9.826, 4.1, 11.98], [7.362, 10.292, 13.882], [5.341, 3.475, 5.794], [5.797, 10.437, 9.628], [6.679, 4.6, 12.027], [3.704, 10.429, 7.569], [3.813, 7.754, 8.022], [4.227, 10.266, 11.674], [9.436, 6.35, 10.651], [9.352, 4.511, 7.46], [2.787, 3.875, 6.156], [9.194, 4.258, 13.502], [4.206, 8.718, 5.676], [8.268, 2.159, 15.525], [10.382, 10.031, 9.158], [7.669, 1.262, 18.563], [7.07, 1.165, 14.874], [6.858, 8.982, 14.7], [7.197, 1.58, 5.516], [6.378, 8.539, 11.236], [3.156, 4.454, 9.149], [6.097, 6.057, 11.744], [8.646, 0.603, 7.509], [3.642, 4.226, 10.637], [1.56, 3.396, 7.103], [2.054, 3.38, 8.648], [3.096, 7.349, 9.378], [3.077, 4.451, 13.26], [10.07, 7.308, 11.841], [3.173, 0.873, 11.111], [10.405, 8.814, 11.343], [7.62, 7.162, 7.815], [9.89, 1.242, 5.273], [4.726, 0.668, 8.599], [5.789, 10.027, 11.242], [3.113, 2.151, 12.151], [8.622, 8.436, 7.812], [0.889, 9.503, 10.299], [6.908, 6.852, 9.276], [3.734, 1.4, 9.681], [7.615, 4.689, 13.364], [9.582, 4.357, 9.056], [0.354, 4.46, 6.824], [2.002, 8.456, 9.751], [4.675, 0.869, 5.339], [4.265, 4.461, 6.508], [4.558, 1.964, 14.509], [3.661, 10.243, 5.944], [2.418, 5.902, 9.139], [8.454, 5.859, 7.231], [8.971, 7.448, 12.98], [5.608, 1.663, 7.676], [8.99, 10.287, 13.831], [6.298, 7.531, 6.928], [4.7, 5.073, 19.001], [6.583, 1.529, 22.724], [7.683, 8.551, 18.655], [5.145, 1.528, 21.198], [5.358, 1.771, 16.175], [10.4, 5.023, 21.194], [6.257, 10.277, 20.912], [9.028, 5.022, 22.662], [3.731, 6.783, 20.719], [10.395, 1.527, 21.196], [8.976, 9.066, 16.52], [5.142, 8.529, 21.204], [3.729, 10.281, 20.716], [7.73, 10.276, 22.296], [8.989, 3.268, 20.711], [3.712, 7.037, 18.601], [7.733, 6.776, 22.297], [7.733, 3.273, 22.294], [4.801, 3.646, 16.894], [2.686, 8.813, 17.98], [3.772, 8.533, 22.676], [0.667, 4.902, 17.272], [7.294, 3.098, 16.478], [8.983, 6.778, 20.712], [3.817, 10.451, 18.552], [8.954, 10.215, 18.408], [1.331, 8.528, 22.724], [9.979, 3.273, 17.159], [2.48, 6.778, 22.301], [8.597, 2.998, 18.634], [6.266, 3.276, 20.903], [10.134, 1.541, 19.067], [10.2, 8.345, 19.036], [3.676, 3.098, 18.6], [1.016, 3.275, 20.903], [6.588, 5.024, 22.724], [1.066, 1.719, 17.532], [5.147, 10.399, 16.93], [2.344, 1.262, 19.046], [2.482, 3.275, 22.298], [1.081, 1.268, 15.364], [1.817, 3.624, 18.279], [1.009, 6.777, 20.91], [4.922, 8.622, 19.078], [1.007, 10.279, 20.91], [8.7, 6.71, 18.596], [2.478, 10.279, 22.3], [9.024, 8.528, 22.667], [0.995, 6.678, 12.27], [10.305, 10.227, 15.295], [3.773, 1.528, 22.673], [3.738, 3.274, 20.715], [6.075, 5.112, 17.348], [6.258, 6.778, 20.913], [1.336, 5.025, 22.724], [10.394, 8.528, 21.196], [5.149, 5.025, 21.2], [7.432, 6.524, 16.698], [4.907, 6.777, 17.022], [1.976, 6.45, 17.779], [8.979, 10.278, 20.71], [7.511, 4.863, 18.714], [4.979, 1.608, 19.068], [6.584, 8.527, 22.727], [3.238, 1.744, 16.875], [0.501, 10.236, 17.409], [1.331, 1.531, 22.725], [9.127, 1.085, 16.372], [0.857, 8.193, 17.36], [10.085, 5.137, 19.103], [3.777, 5.026, 22.669], [9.023, 1.522, 22.669], [10.0, 6.595, 16.975], [1.763, 4.464, 15.642], [5.469, 3.56, 12.285], [1.647, 6.027, 14.083], [7.619, 4.236, 10.756], [2.606, 2.653, 14.687], [0.743, 8.307, 15.267], [8.804, 7.298, 15.033], [6.698, 0.191, 12.432], [6.336, 8.579, 16.901]]}, "structure_after_r2SCAN": {"cell_angstrom": [10.5, 10.5, 28.0], "elements": "Si O O Si Si Si Si O O Si Si O Si O O O O O O Si O O Si O O O O Si O Si O Si O O O O O O Si O O O Si O Si O Si Si O Si O Si Si O O Si O O O O O O O Si O Si O O O O O O O O O Hf Hf Hf O O O Hf O Hf O Hf O Hf Hf Hf O O O Hf O O Hf Hf O O Hf Hf O O O Hf O O Hf O O Hf O O O O O Hf Hf O O Hf O O Hf O O Hf Hf O O O O O O O O O O O Hf O O O O O O Dy O Gd O Gd O Dy", "tags": "0001100000110101011101100110010111110111010011111000110111100100101010101212122222122221221121121121212111221112112121221122122221112112112111221111111111", "positions_angstrom": [[0.76, 0.581, 5.967], [4.452, 4.374, 8.133], [8.65, 3.185, 6.856], [3.912, 3.604, 12.066], [9.182, 4.709, 10.566], [4.683, 7.5, 6.666], [5.706, 1.906, 6.059], [0.191, 9.733, 6.673], [2.17, 0.05, 5.314], [8.631, 1.666, 6.267], [5.962, 7.078, 10.572], [4.348, 7.144, 10.387], [9.533, 9.768, 7.816], [9.162, 2.65, 14.238], [4.379, 6.017, 6.053], [10.104, 5.128, 14.318], [1.183, 1.844, 6.892], [1.706, 0.212, 11.008], [9.852, 3.965, 11.905], [7.464, 10.065, 13.846], [5.341, 3.475, 5.794], [5.8, 10.429, 9.623], [6.719, 4.545, 12.019], [3.704, 10.429, 7.569], [3.813, 7.754, 8.022], [4.262, 10.244, 11.671], [9.49, 6.293, 10.63], [9.352, 4.511, 7.46], [2.787, 3.875, 6.156], [9.254, 4.076, 13.439], [4.206, 8.718, 5.676], [8.401, 1.918, 15.47], [10.38, 10.0, 9.169], [7.814, 0.954, 18.462], [7.191, 0.908, 14.871], [6.937, 8.752, 14.646], [7.197, 1.58, 5.516], [6.365, 8.486, 11.202], [3.154, 4.452, 9.147], [6.115, 6.005, 11.765], [8.646, 0.603, 7.509], [3.673, 4.197, 10.617], [1.56, 3.396, 7.103], [2.054, 3.38, 8.648], [3.104, 7.33, 9.378], [3.186, 4.396, 13.253], [10.134, 7.223, 11.826], [3.191, 0.834, 11.108], [10.452, 8.743, 11.349], [7.62, 7.162, 7.815], [9.89, 1.242, 5.273], [4.726, 0.668, 8.599], [5.823, 9.986, 11.232], [3.147, 2.12, 12.133], [8.622, 8.436, 7.812], [0.899, 9.476, 10.304], [6.916, 6.812, 9.271], [3.727, 1.382, 9.678], [7.684, 4.581, 13.344], [9.582, 4.357, 9.056], [0.354, 4.46, 6.824], [2.041, 8.46, 9.759], [4.675, 0.869, 5.339], [4.265, 4.461, 6.508], [4.693, 1.7, 14.435], [3.661, 10.243, 5.944], [2.406, 5.893, 9.138], [8.454, 5.859, 7.231], [9.005, 7.321, 12.931], [5.608, 1.663, 7.676], [9.093, 10.062, 13.789], [6.298, 7.531, 6.928], [4.837, 4.747, 18.903], [6.719, 1.2, 22.603], [7.823, 8.241, 18.556], [5.281, 1.199, 21.077], [5.464, 1.452, 16.102], [10.536, 4.694, 21.073], [6.393, 9.948, 20.79], [9.164, 4.693, 22.541], [3.867, 6.454, 20.598], [10.531, 1.198, 21.074], [9.104, 8.816, 16.435], [5.278, 8.2, 21.083], [3.865, 9.952, 20.595], [7.866, 9.947, 22.175], [9.125, 2.939, 20.59], [3.838, 6.712, 18.494], [7.869, 6.446, 22.175], [7.87, 2.944, 22.173], [4.928, 3.318, 16.81], [2.83, 8.489, 17.863], [3.908, 8.204, 22.555], [0.796, 4.621, 17.212], [7.447, 2.843, 16.453], [9.119, 6.449, 20.591], [3.927, 10.121, 18.456], [9.084, 9.911, 18.321], [1.467, 8.199, 22.602], [10.115, 2.995, 17.054], [2.616, 6.449, 22.18], [8.742, 2.7, 18.527], [6.402, 2.947, 20.782], [10.269, 1.236, 18.955], [10.33, 8.05, 18.942], [3.797, 2.763, 18.505], [1.153, 2.946, 20.782], [6.725, 4.695, 22.603], [1.19, 1.42, 17.433], [5.222, 10.079, 16.832], [2.478, 0.954, 18.938], [2.618, 2.946, 22.176], [1.209, 0.998, 15.274], [1.957, 3.311, 18.146], [1.145, 6.448, 20.789], [5.054, 8.289, 18.96], [1.143, 9.95, 20.789], [8.81, 6.396, 18.509], [2.614, 9.95, 22.179], [9.16, 8.199, 22.546], [1.058, 6.592, 12.246], [10.437, 9.959, 15.218], [3.909, 1.199, 22.551], [3.874, 2.945, 20.594], [6.203, 4.777, 17.277], [6.394, 6.45, 20.792], [1.472, 4.696, 22.602], [10.53, 8.199, 21.075], [5.285, 4.696, 21.078], [7.542, 6.222, 16.675], [5.017, 6.436, 16.921], [2.071, 6.159, 17.767], [9.116, 9.949, 20.588], [7.636, 4.551, 18.643], [5.098, 1.271, 18.953], [6.72, 8.198, 22.605], [3.352, 1.444, 16.779], [0.642, 9.937, 17.304], [1.467, 1.202, 22.604], [9.296, 0.833, 16.272], [0.986, 7.903, 17.291], [10.196, 4.801, 19.003], [3.913, 4.698, 22.547], [9.159, 1.193, 22.548], [10.123, 6.313, 16.909], [1.856, 4.286, 15.563], [5.523, 3.484, 12.238], [1.735, 5.915, 14.056], [7.63, 4.217, 10.727], [2.723, 2.452, 14.628], [0.878, 8.028, 15.204], [8.872, 7.034, 14.994], [6.777, 0.066, 12.431], [6.41, 8.268, 16.85]]}, "notes_on_the_results": {"known_limit": "Where our DFT code holds a lanthanide's 4f shell in the core, it uses pslibrary's PAW files with an added f projector. That projector was set by agreement with VASP, so a repeat in VASP isn't wholly independent. "}, "run_times": ["melt and quench of 2 cells with the learned potential PET-MAD, 64 runs (154 atoms): 1,922 to 4,210 s each on 4 vCPUs (AMD EPYC, Intel Xeon).", "r²SCAN relaxation in VASP, 128 runs (154 atoms): 624 to 10,352 s each on 16 vCPUs (AMD EPYC, Intel Xeon).", "HSE06 single point in VASP, 4 runs (154 atoms): 999 to 1,909 s each on 16 vCPUs (AMD EPYC, Intel Xeon)."]}